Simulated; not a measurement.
{"formula": "TaRh2Zn", "space_group": "I4/mmm", "property": "phonon-limited electrical resistivity", "method": {"name": "Harmonic phonons and their coupling to the electrons by linear response in PBEsol, with spin–orbit coupling, and then the Boltzmann equation, whose result our own script scales to the converged plasma energy", "program": "dft", "known_error": "In our tests on 16 heavy metals it gave 0.6 to 1.3 times the measured resistivities, and typically 0.85 times."}, "notes": ["The mesh of phonons stands for a supercell 12 Å wide. The electrons' smearing of 0.4 eV, with which the phonons were calculated, can hide a weak charge-density wave. For the sums over the Fermi surface, the phonons and their coupling were interpolated onto a much denser mesh.", "The resistivity that is given without an axis is the inverse of the conductivity's mean over directions, the mean free path is a mean too, and the plasma energy a root mean square.", "In our tests on 19 superconductors, which were without spin–orbit coupling, λ in PBEsol missed the value inferred from experiment by a factor of 1.4 on average.", "It's in PBEsol since we don't run r²SCAN's linear response with spin–orbit coupling."], "caution": "Some of these results are doubtful; see the notes after them.", "values": {"resistivity_300K_microohm_cm": 12, "resistivity_by_axis_300K_microohm_cm": {"a": 35, "c": 5.5}, "resistivity_rise_300K_percent_per_K": 0.36, "resistivity_77K_microohm_cm": 2.2, "resistivity_of_8nm_wire_along_best_of_three_axes_300K_microohm_cm": 7.9, "current_weighted_mean_free_path_300K_nm": 12, "drude_lifetime_300K_fs": 16, "electronic_thermal_conductivity_by_wiedemann_franz_300K_W_per_m_K": 59, "plasma_energy_eV": 4.9, "plasma_energy_by_axis_eV": {"a": 2.7, "c": 7.6}, "root_mean_square_fermi_speed_1e6_m_per_s": 0.65, "states_of_both_spins_at_fermi_level_per_eV_per_atom": 0.31, "electron_phonon_coupling_lambda": 0.23, "transport_electron_phonon_coupling": 0.26, "phonon_energy_below_which_half_of_the_transport_coupling_lies_meV": 15, "phonon_energy_below_which_half_of_the_resistivity_at_77K_lies_meV": 12}, "structure": {"cell": {"a": 4.097, "c": 6.914}, "sites": [["Ta", "2a", 0, 0, 0], ["Rh", "4d", 0, 0.5, 0.25], ["Zn", "2b", 0, 0, 0.5]], "relaxed_in": "r²SCAN", "starting_structure": "a calculated one from the Open Quantum Materials Database"}, "ground_state": {"method": "r²SCAN", "program": "dft", "energy_above_hull_meV_per_atom": 0, "magnetic_order": "none"}, "notes_on_the_results": {"notes": ["The values aren't for the structure given, but for the one to which it relaxes again in PBEsol without spin–orbit coupling, where its volume is 1.4% smaller.", "In μΩ cm, the resistivity is 1207 times the transport coupling, λ_tr, over the square of the plasma energy in eV, times 0.97 for how fully 300 K excites the phonons, and times 0.98 for the rest: the current favours the states that scatter least, and the bands change within kT of the Fermi level. The rise with temperature and the value at 77 K are by Ziman's formula, which at 77 K lay 10 to 80% above the full Boltzmann equation in our tests.", "The wire is a square one along c, the best of three directions at right angles, whose walls scatter every electron diffusely. Wires in other directions may differ: in our two tests on cubic metals, they gave up to 7% more in NiAl, and about twice as much in ReO₃.", "The mean free path isn't scaled to the converged plasma energy, and its convergence with the mesh for the Fermi surface wasn't checked. With an eighth of the points on the mesh for the Fermi surface, the resistivity comes out 2% lower, and changes by up to 2% along single directions, and the wire's differs by 2%. The full mesh's density of states is within 3% of the converged one. The phonons' own mesh wasn't refined. The phonons were calculated directly at none of the wavevectors that would double the primitive cell, so an instability there could be missed."]}, "run_times": {"this_property": ["PBEsol single point (4 atoms, 144 k-points): 4 s on 4 vCPUs (Intel Xeon).", "PBEsol relaxation, 2 runs (4 atoms): 9 s (9×9×9 k-mesh, 6 steps) and 20 s (3,888 k-points, 5 steps) on 4 vCPUs (Intel Xeon).", "PBEsol+SOC DFPT electron–phonon coupling with its ground state, Boltzmann resistivity and Eliashberg equations (4 atoms, 9×9×9 k-mesh, 3×3×3 q-mesh, 20×20×20 fine k- and q-mesh): 66 min on 60 vCPUs (Intel Xeon).", "Together these used 66 vCPU-hours."]}}